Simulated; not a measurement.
{"formula": "MgTi2O4", "space_group": "I4_1/a", "property": "lattice thermal conductivity", "of": {"temperature_K": 300}, "method": {"name": "the phonons' Boltzmann equation with three-phonon, four-phonon and isotope scattering but none by spins, and wave-like tunnelling between branches, on forces from r²SCAN+U", "program": "The DFT code, phono3py 4.13 and FourPhonon 1.3, with our own scripts for the force constants", "known_error": "Our test against measurement left out runs that failed such a check."}, "notes": ["Wavevectors q are in the reciprocal axes of the conventional cell.", "The remaining notes are on the crystal's structure and ground state.", "r²SCAN+U can choose the wrong magnetic order, or give one to a crystal that really has none.", "A U can give moments to a compound with one d electron that really has none, as it does the metal SrVO₃, and VO₂, whose ions really pair.", "With a U, an order of the d orbitals can distort a crystal far more than it really does."], "caution": "Some of these results are doubtful; see the notes after them.", "values": {"conductivity_W_per_m_K": null}, "structure": {"origin_choice": 2, "cell": {"a": 6.039, "c": 8.625}, "sites": [["Mg", "4a", 0, 0.25, 0.125], ["Ti", "8d", 0, 0, 0.5], ["O", "16f", 0.0117, 0.0211, 0.7442]], "relaxed_in": "r²SCAN+U (U = 1.4 eV on Ti)", "starting_structure": "a calculated one from the Materials Project"}, "ground_state": {"method": "r²SCAN+U", "program": "dft", "energy_above_hull_meV_per_atom": 0, "magnetic_order": "antiferromagnetic"}, "notes_on_the_results": {"notes": ["The conductivity isn't settled, since the fitted force constants miss the cubic forces by 27.4%, where the limit is 25%. That is a failure of the fit, which in a magnet or a metal can come of the electrons changing their state as the atoms move.", "The solution itself came to 19.7 W/(m K), as a mean over directions. That and the figures below may be far off, and count as no values. The force constants were fitted to the forces in 50 randomly displaced supercells, with Born charges found by perturbation theory with PBEsol+U, on the crystal as relaxed in that.", "By direction, the solution came to 21.1 W/(m K) in the plane of a and b, and 16.9 along c.", "The forces are those of the antiferromagnetic state that was calculated, at 0 K. Its spins or orbitals then have less symmetry than the crystal, so the fit averages the force constants over their domains, and misses the harmonic forces by 3.3%. Heat that the spins carry is left out, and so is their scattering of phonons. That scattering would lower the lattice's part, above all where the spins are disordered. In our test at 300 K, MnF₂, MnO and MnTe, and NiO and Fe₂O₃ with a U, came out at 0.7 to 1.4 times their measured conductivities, but Cr₂O₃ at 3.4 times.", "The heat capacity is 2.78 MJ/(m³ K). In displacements as large as classical thermal motion's, the cubic forces are 18% of the harmonic ones. The strongest bonds set that figure, which says little of a loosely held atom. Over all the modes, most of which carry little heat, the phonons' widths are on average 1.1% of their frequencies. Four-phonon collisions make 3% of the scattering of those that carry the heat.", "Half of the heat is carried by phonons below 88 cm⁻¹, and nine tenths below 220, in a spectrum that reaches 706. Half is carried by free paths of over 88 nm, in modes that hold 0.93% of the heat capacity. Half is carried by phonons that are faster than 4.0 km/s, and half by those that live longer than 20 ps. These medians follow whichever modes still carry the heat, so more scattering can raise them.", "By frequency, in steps of 50 cm⁻¹ from zero, the shares of the heat are 16, 43, 26, 4, 4, 2 and 2%, with 3% above 350. By branch, counted from the lowest at each wavevector, the first 6 carry 28, 33, 24, 1, 2 and 1%, and the other 36 together 12%.", "These are the 8 modes with the largest shares of the heat on this mesh of 490 wavevectors, each with its number of equivalent wavevectors, its frequency, speed and lifetime, and their joint share: branch 3 at q = (1/7, 0, 0), ×4, 67 cm⁻¹, 8.3 km/s, 40 ps, 5.7%; branch 3 at q = (1/7, 0, 1/5), ×8, 89 cm⁻¹, 7.9 km/s, 26 ps, 5.6%; branch 2 at q = (1/7, 0, 0), ×4, 33 cm⁻¹, 4.2 km/s, 92 ps, 3.4%; branch 3 at q = (1/7, 1/7, 1/5), ×8, 105 cm⁻¹, 7.3 km/s, 16 ps, 2.6%; branch 1 at q = (1/7, 0, 1/5), ×8, 43 cm⁻¹, 3.9 km/s, 50 ps, 2.6%; branch 2 at q = (1/7, 1/7, 1/5), ×8, 64 cm⁻¹, 4.6 km/s, 40 ps, 2.6%; branch 1 at q = (1/7, 0, 0), ×4, 28 cm⁻¹, 3.6 km/s, 95 ps, 2.5%; branch 3 at q = (1/7, 1/7, 0), ×4, 87 cm⁻¹, 7.7 km/s, 24 ps, 2.4%. The modes nearest Γ also stand for the longer waves that the mesh misses, so their shares, and those of the lowest frequencies, depend on the mesh.", "It would be 3% higher without four-phonon scattering, 1% higher with one isotope of each element, and the same by relaxation times. Tunnelling between modes gives 2% of it, or 0.47 W/(m K), which is left out of the shares of the heat above. Tunnelling isn't calculated again for any figure in grains, with one isotope or without four-phonon scattering. Our own correction for the longest sound waves, which phono3py's mesh samples poorly, gives 15% of the conductivity. In grains of 100 nm, whose walls scatter every phonon, it is 10.5 W/(m K), or 53% as much.", "A separate calculation of its harmonic spectrum, by frozen waves, found no imaginary mode at its own wavevectors.", "The remaining notes are on the crystal's structure and ground state.", "The crystal's relaxation began in space group Fd-3m with 14 atoms in the primitive cell, and didn't keep that symmetry."]}, "run_times": {"this_property": ["Drawing of randomly displaced supercells: 2 s on 4 vCPUs (Intel Xeon).", "r²SCAN+U single point, 54 runs (spin-polarised): from 64 s (84 atoms, 2×2×2 k-mesh) to 9.7 min (140 atoms, 12 k-points) on 16 vCPUs, summing to 2.8 h.", "PBEsol+U single point, 2 runs (28 atoms, 36 k-points, spin-polarised): 11 to 14 s each on 16 vCPUs (AMD EPYC).", "PBEsol+U search for the lowest filling of the orbitals (28 atoms, 8 k-points, spin-polarised, light settings): 81 s on 4 vCPUs (AMD EPYC).", "PBEsol+U relaxation, 2 runs (28 atoms, spin-polarised): 22 s (108 k-points, 2 steps) and 32 s (36 k-points, 8 steps) on 16 vCPUs (AMD EPYC).", "PBEsol+U single point with band energies, 3 runs (28 atoms, 108 k-points, spin-polarised): from 16 s (bands at 9 k-points) to 30 s (bands at 54 k-points) on 16 vCPUs (AMD EPYC), summing to 63 s.", "PBEsol+U DFPT permittivity and Born charges with their ground state (28 atoms, 64 k-points, 64-point k-mesh for the field's response in a reduced basis, spin-polarised): 6.2 min on 16 vCPUs (AMD EPYC).", "phono3py and FourPhonon, phonon Boltzmann transport with three-phonon scattering and randomly sampled four-phonon processes, after a fit of force constants to given forces (14 atoms, 490 three-phonon q-points): 3.6 min on 16 vCPUs (Intel Xeon).", "Together these used 48 vCPU-hours."]}}